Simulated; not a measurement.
{"step": "Al(CH3)3* + MoO2Cl2* → Al(CH3)3Cl* + MoO2Cl*", "face": "Mo(111)", "about": "Part of a network of reactions for the thermal atomic layer deposition of Mo on itself. The slab was cut from the crystal at rev-vdW-DF2's lattice (a = 3.149 Å), and is 9.7 Å thick, with its lowest 50% of atoms held. In rev-vdW-DF2 its surface energy is 8% above that of the lowest face that was tried, (110). In rev-vdW-DF2's tests of this slab with Cl, CO and an adatom, a finer k-mesh than the energies' moved an energy of adsorption by up to 0.03 eV (1.5%), a wider cell (where the site was the same) by 0.010 eV (0.6%), and more held layers by 0.06 eV (3.7%), where the percentages are of those energies' mean size.", "method": "Plane-wave PAW DFT in our DFT code. rev-vdW-DF2 made the structures and vibrations, from starts that learned potentials proposed, and r²SCAN+rVV10, optB88-vdW and RPBE are single points on those structures. optB88-vdW is close kin to rev-vdW-DF2, so their agreement shows little, and RPBE has no dispersion, so it binds large fragments too weakly. A star marks what is adsorbed. Each fragment is alone in its cell on a clean face, where a film that grows is crowded and rough. Energies are electronic, with no zero-point energy unless they say so. The slab is Mo84, with its lowest 42 atoms held, in a cell of 1.20 nm² by 25 Å, with a dipole correction. Its k-mesh is 2×2 shifted for structures and 3×3 shifted for energies, which are extrapolated from a Gaussian smearing of 0.2 eV. Each energy had a search for lower electronic states. rev-vdW-DF2's also tested for a magnet, and the other methods have spin only where it found one. Wavenumbers are with the slab held still, so by the reduced mass the stretch of a bond to one of its atoms is too low, by up to about half where that atom is much the lighter. Reactants and products are each at their lowest found, and apart, from runs that aren't among those timed here. For a metal complex that any cycle doses, a whole silane, H2, O2, O3 and N2O, that is only among the forms in which it lands from the gas. Atoms count as bonded within 1.22 times the sum of their covalent radii plus 0.1 Å, and hollows of different stacking aren't told apart.", "search": "The learned potential PET-MAD began 36 scans and 80 guesses with the bonds half made, and refined the lowest. Another learned potential climbed from 32 copies of the lowest tops. DFT tried 1 of the lowest paths, and a lower one may exist. Moves between sites and conformers are taken to be faster than the step. One calculator jumped between all these structures, which is the likely cause of any warning on its trajectory's energy.", "known_errors": ["Against 15 barriers of small molecules on Ru, Rh, Ir and NiAl, derived from measurements (three are those of functionals that match molecular beams, one of them RPBE), the mean absolute error was 0.41 eV (46% of the mean size) in rev-vdW-DF2, 0.50 (55%) in r²SCAN+rVV10, 0.35 (39%) in optB88-vdW and 0.16 (18%) in RPBE. On average rev-vdW-DF2 put the 7 from the gas 0.56 eV (77%) too low, the 5 splittings on the surface 0.29 eV (31%) too low and the 3 recombinations 0.28 eV (22%) too high. In rev-vdW-DF2, 29 differences between them of over 0.2 eV (0.87 on average) were 58% off, and 86% had the right sign. So rev-vdW-DF2 missed our pass mark (0.2 eV and 25%, with differences under 50% off and 85% right in sign). RPBE met it. Trends between faces are barely tested. No measured case had a halogen, a precursor or a large ligand, or was on Mo or a silicide.", "In all 26 whole reactions that were checked against tabulated enthalpies (of metal halides, carbonyls and RuO₄), all four methods put the way from the gaseous precursor to the film too far uphill, by a mean 1.6 to 1.9 eV a molecule (47% to 57% of the mean size). Their spread doesn't show this error, and how it's shared among the steps is unknown.", "A random 162 steps were searched again on PET-MAD alone, about three times as hard and from another seed. In rev-vdW-DF2 its top was over 0.1 eV lower (about 14% of a typical barrier) in 24, and that much higher in 11. Only 10 of the lower ones were converged saddles that lead to the products, and those were at most 0.5 eV lower.", "As a test of the program alone, VASP made r²SCAN+rVV10 single points on the same structures for 1099 steps of smaller fragments without spin. Its barriers differed from our DFT code's by a mean 0.004 eV (0.6% of their mean size), and by at most 0.03."], "outcome": "On the lowest proposed path DFT couldn't converge this step's saddle, so the barrier is only an estimate, which may be too high or too low. The top is no stationary point: DFT relaxed it with its reacting coordinates held where PET-MAD's path was highest, and with springs on any other bond within the adsorbate that was about to part. ", "reaction_energy_eV": {"rev-vdW-DF2": 0.96, "r²SCAN+rVV10": 1.13, "optB88-vdW": 0.8, "RPBE": 0.72, "range": "0.41 eV, 45% of their mean size (0.33 eV without RPBE)", "signs": "agree"}, "in_rev-vdW-DF2": {"apart": {"Al(CH3)3*": "Al to 7 Mo; C to 1 Mo (×3)", "MoO2Cl2*": "Mo to 7 Mo; Cl to 2 Mo (×2); O to 2 Mo; O to 1 Mo", "Al(CH3)3Cl*": "Al to 3 Mo; C to 1 Mo (×2); H to 1 Mo; Cl to 1 Mo", "MoO2Cl*": "Mo to 7 Mo; Cl to 1 Mo; O to 2 Mo (×2)"}, "at_the_top": {"bonds_to_the_slab_Å": {"Al1–Mo(s)": [2.73, 2.75, 2.77, 2.81, 3.13, 3.13, 3.24], "C2–Mo(s)": [2.37], "C6–Mo(s)": [2.23], "C10–Mo(s)": [2.41], "Mo14–Mo(s)": [2.48, 2.62, 2.76, 2.88], "Cl15–Mo(s)": [2.54, 2.6], "Cl16–Mo(s)": [2.52, 2.75], "O17–Mo(s)": [2.03, 2.11, 2.18], "O18–Mo(s)": [2.09, 2.17]}, "own_bonds_Å": {"Al1–C2": 2.18, "Al1–C6": 2.26, "Al1–C10": 2.14, "Mo14–Cl15": 2.86, "Mo14–O17": 1.97, "Mo14–O18": 1.91}, "bader_charge_e": -2.68, "bader_charges_e": {"Al1": 1.76, "C2": -0.68, "C6": -0.67, "C10": -0.69, "Mo14": 0.92, "Cl15": -0.64, "Cl16": -0.62, "O17": -1.14, "O18": -1.06}, "work_function_eV": {"clean": 4.27, "with_it": 3.98}, "d_band_centre_of_the_bonded_atoms_when_clean_eV": -0.17, "largest_move_of_a_slab_atom_Å": 0.32, "wavenumbers_cm-1": "87i 87 105 110 118 124 128 145 156 169 181 185 196 207 217 220 226 245 256 298 306 323 347 369 383 398 415 435 532 559 586 587 621 650 661 669 1151 1189 1212 1352 1356 1364 1385 1401 1404 2787 2803 2817 2902 2938 2946 2997 3008 3016", "structure_Å": "Al1 0.00 0.00 1.19; C2 1.84 -0.04 2.36; H3 1.36 -0.59 3.18; H4 2.87 -0.48 2.36; H5 1.98 1.01 2.66; C6 -0.60 1.90 2.26; H7 -0.22 1.40 3.17; H8 -1.67 2.11 2.44; H9 -0.04 2.86 2.23; C10 -1.26 -1.25 2.39; H11 -1.29 -0.47 3.16; H12 -2.34 -1.52 2.32; H13 -0.72 -2.12 2.79; Mo14 -0.29 -5.22 1.23; Cl15 -3.04 -4.70 1.82; Cl16 1.84 -3.22 1.89; O17 -0.66 -3.43 0.51; O18 -0.98 -7.00 1.32; Mo(s) -0.03 -0.10 -1.55; Mo(s) -2.56 0.47 -0.74; Mo(s) 0.86 -2.45 -0.57; Mo(s) 1.66 1.83 -0.73; Mo(s) -0.85 2.35 0.09; Mo(s) 2.50 -0.59 0.15; Mo(s) -1.85 -1.83 0.12; Mo(s) -0.84 -4.50 -1.38; Mo(s) 0.03 -7.07 -0.60; Mo(s) 1.94 -5.04 0.16; Mo(s) -2.60 -6.51 0.09; Mo(s) -3.51 -4.01 -0.64"}}, "run_times": ["a search for a fragment's poses with the learned potential PET-MAD (97 atoms): 978 s on 16 vCPUs (AMD EPYC).", "a search for a step's saddles with the learned potential PET-MAD (102 atoms): 3,404 s on 16 vCPUs (AMD EPYC).", "rev-vdW-DF2 search for a saddle and its ends in our DFT code, with the learned potential PET-MAD choosing the steps (102 atoms): 3,754 s on 16 vCPUs (Intel Xeon).", "rev-vdW-DF2 relaxation of a slab in our DFT code (84 atoms): 71 s on 16 vCPUs (Intel Xeon).", "rev-vdW-DF2 single point on a slab in our DFT code, with a search for lower electronic states, 3 runs (84 to 102 atoms): 55 to 929 s each on 16 vCPUs (AMD EPYC, Intel Xeon).", "r²SCAN+rVV10 single point on a slab in our DFT code, with a search for lower electronic states, 2 runs (84 to 102 atoms): 183 to 511 s each on 16 vCPUs (AMD EPYC, Intel Xeon).", "optB88-vdW single point on a slab in our DFT code, with a search for lower electronic states, 2 runs (84 to 102 atoms): 81 to 86 s each on 16 vCPUs (AMD EPYC, Intel Xeon).", "RPBE single point on a slab in our DFT code, with a search for lower electronic states, 2 runs (84 to 102 atoms): 86 to 168 s each on 16 vCPUs (AMD EPYC, Intel Xeon).", "searches for saddles and their ends with a learned potential, and not DFT (102 atoms): 42 s on one shared H100.", "rev-vdW-DF2 force constants of an adsorbate by finite differences in our DFT code, 3 runs (102 atoms): 747 to 2,052 s each on 16 vCPUs (AMD EPYC, Intel Xeon)."]}